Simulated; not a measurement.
{"formula": "BaCaZr2O6", "space_group": "Imm2", "property": "infrared spectrum", "method": {"name": "r²SCAN, from the harmonic vibrations at Γ and the Born charges", "program": "dft", "known_error": "In our tests of r²SCAN on 200 measured infrared and Raman lines of 41 crystals, half of the frequencies were within 1.6% and nine in ten within 7%, soft ones worst, but no intensity was compared with a measurement."}, "notes": ["By symmetry, the optical modes are 4A2, seen in Raman spectra alone; and 8A1 + 7B1 + 8B2, seen in both Raman and infrared spectra.", "Only a few kinds of bond are examined in naming a mode's motion, so it may also stretch others.", "The lines are at their harmonic, transverse frequencies, and a negative one is imaginary. Stability away from Γ wasn't calculated. Intensities are areas, averaged over directions and for a mole of the formula as it's written. A relative one has the largest as 100, and is null where symmetry forbids the line. Brackets give the direction of the field that is absorbed. Only the main shares of the kinetic energy are given.", "The remaining notes are on the crystal's structure and ground state.", "The gap in r²SCAN is typically 20 to 30% too narrow, by our tests."], "caution": "Some of these results are doubtful; see the notes after them.", "structure": {"cell": {"a": 5.873, "b": 8.176, "c": 5.823}, "sites": [["Ba", "2a", 0, 0, 0], ["Ca", "2b", 0, 0.5, 0.0279], ["Zr", "4d", 0, 0.2506, 0.5037], ["O", "2a", 0, 0, 0.4438], ["O", "2b", 0, 0.5, 0.6095], ["O", "8e", 0.2332, 0.2955, 0.2328]], "relaxed_in": "r²SCAN", "starting_structure": "a calculated one from the Materials Project"}, "values": {"infrared_active_lines": 23, "strongest_line_cm-1": null, "as_calculated_for_the_unstable_structure": {"strongest_line_cm-1": 237, "its_intensity_km_per_mol": 2216, "total_intensity_km_per_mol": 13005, "highest_polar_longitudinal_frequency_cm-1": 787, "lines": [{"frequency_cm-1": -69, "symmetry": "B1 (∥ a)", "relative_intensity": 25, "raman_active": true, "kinetic_energy": "O 62%, Ca 38%"}, {"frequency_cm-1": 120, "symmetry": "A2", "relative_intensity": null, "raman_active": true, "kinetic_energy": "O 99%"}, {"frequency_cm-1": 131, "symmetry": "B1 (∥ a)", "relative_intensity": 7, "raman_active": true, "kinetic_energy": "Ba 67%, O 17%"}, {"frequency_cm-1": 137, "symmetry": "B2 (∥ b)", "relative_intensity": 4, "raman_active": true, "kinetic_energy": "Ba 70%, Zr 16%"}, {"frequency_cm-1": 154, "symmetry": "A1 (∥ c)", "relative_intensity": 0, "raman_active": true, "kinetic_energy": "Ba 67%, Zr 18%"}, {"frequency_cm-1": 168, "symmetry": "B1 (∥ a)", "relative_intensity": 3, "raman_active": true, "kinetic_energy": "O 59%, Ca 38%"}, {"frequency_cm-1": 175, "symmetry": "B2 (∥ b)", "relative_intensity": 25, "raman_active": true, "kinetic_energy": "Ca 83%"}, {"frequency_cm-1": 201, "symmetry": "A1 (∥ c)", "relative_intensity": 12, "raman_active": true, "kinetic_energy": "Ca 81%"}, {"frequency_cm-1": 205, "symmetry": "B2 (∥ b)", "relative_intensity": 96, "raman_active": true, "kinetic_energy": "Zr 51%, O 47%"}, {"frequency_cm-1": 217, "symmetry": "B1 (∥ a)", "relative_intensity": 55, "raman_active": true, "kinetic_energy": "O 53%, Zr 37%"}, {"frequency_cm-1": 232, "symmetry": "B1 (∥ a)", "relative_intensity": 42, "raman_active": true, "kinetic_energy": "O 92%"}, {"frequency_cm-1": 237, "symmetry": "A2", "relative_intensity": null, "raman_active": true, "kinetic_energy": "O 94%"}, {"frequency_cm-1": 237, "symmetry": "A1 (∥ c)", "relative_intensity": 100, "raman_active": true, "kinetic_energy": "O 51%, Zr 48%"}, {"frequency_cm-1": 261, "symmetry": "A1 (∥ c)", "relative_intensity": 0, "raman_active": true, "kinetic_energy": "O 95%"}, {"frequency_cm-1": 295, "symmetry": "A1 (∥ c)", "relative_intensity": 11, "raman_active": true, "kinetic_energy": "O 67%, Zr 33%"}, {"frequency_cm-1": 299, "symmetry": "A2", "relative_intensity": null, "raman_active": true, "kinetic_energy": "Zr 93%"}, {"frequency_cm-1": 310, "symmetry": "B2 (∥ b)", "relative_intensity": 18, "raman_active": true, "kinetic_energy": "Zr 87%"}, {"frequency_cm-1": 323, "symmetry": "A1 (∥ c)", "relative_intensity": 20, "raman_active": true, "kinetic_energy": "O 51%, Zr 49%"}, {"frequency_cm-1": 379, "symmetry": "B1 (∥ a)", "relative_intensity": 2, "raman_active": true, "kinetic_energy": "O 97%"}, {"frequency_cm-1": 395, "symmetry": "B2 (∥ b)", "relative_intensity": 1, "raman_active": true, "kinetic_energy": "O 96%"}, {"frequency_cm-1": 410, "symmetry": "A1 (∥ c)", "relative_intensity": 0, "raman_active": true, "kinetic_energy": "O 99%"}, {"frequency_cm-1": 473, "symmetry": "B2 (∥ b)", "relative_intensity": 45, "raman_active": true, "kinetic_energy": "O 99%", "motion": "stretches Zr–O"}, {"frequency_cm-1": 481, "symmetry": "B1 (∥ a)", "relative_intensity": 62, "raman_active": true, "kinetic_energy": "O 99%", "motion": "stretches Zr–O"}, {"frequency_cm-1": 517, "symmetry": "A1 (∥ c)", "relative_intensity": 48, "raman_active": true, "kinetic_energy": "O 99%", "motion": "stretches Zr–O"}, {"frequency_cm-1": 529, "symmetry": "A2", "relative_intensity": null, "raman_active": true, "kinetic_energy": "O 99%", "motion": "stretches Zr–O"}, {"frequency_cm-1": 535, "symmetry": "B2 (∥ b)", "relative_intensity": 7, "raman_active": true, "kinetic_energy": "O 100%", "motion": "stretches Zr–O"}, {"frequency_cm-1": 783, "symmetry": "B2 (∥ b)", "relative_intensity": 1, "raman_active": true, "kinetic_energy": "O 100%", "motion": "stretches Zr–O"}]}}, "ground_state": {"method": "r²SCAN", "program": "dft", "energy_above_hull_meV_per_atom": 44, "magnetic_order": "none"}, "notes_on_the_results": {"notes": ["The second strongest line, at 205 cm⁻¹, is 96% as strong as the strongest, so a small error could make them change places. No line or strength counts as a value, since the structure is unstable.", "The Born charges, as means over directions and each element's atoms, are 2.65 for Ba, 2.46 for Ca, 5.83 for Zr and −2.80 for O. A line's dipole needn't follow from the mean Born charges, since their principal values run from −4.75 to −1.64 for O.", "An imaginary frequency means that in r²SCAN the crystal would distort along that vibration. Moving the atoms along the vibration at 69i cm⁻¹ would lower the space group to Cm.", "The remaining notes are on the crystal's structure and ground state.", "Learned potentials relaxed some other structures of this formula and put them higher, and DFT didn't calculate them, so one may still be lower."]}, "run_times": {"this_property": ["r²SCAN DFPT Γ-point phonons, permittivity and Born charges with their ground state (10 atoms, 4×4×4 k-mesh, further k-points of its own for the field's response): 1.7 min on 4 vCPUs (Intel Xeon Platinum 8175M)."]}}